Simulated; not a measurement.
{"formula": "Y2CuGe4", "space_group": "Amm2", "property": "relaxed structure and formation energy", "method": {"name": "r²SCAN", "program": "dft", "known_error": "On alloys and other crystals with few anions or none in our tests, it missed measured formation enthalpies by 0.05 eV per atom and volumes by 1.5% on average. Its competing phases and elements may have used any of our builds. Put on one zero, their energies agreed within 0.13 meV per atom in nine of ten, but about one magnetic run in fifty ended in another state."}, "notes": ["A learned potential took the relaxation's first steps, and DFT finished it. No distortion of lower symmetry was looked for, except any that an order of spins or orbitals brings, so the crystal may be unstable against one.", "The hull is built from a list of measured and predicted phases of these elements, in the same method. Most of those were relaxed by a learned potential and then loosely by DFT, which in a few left the potential's cell as it was.", "In our tests the cohesive energies of 22 transition metals missed by 0.4 eV per atom on average, and a compound carries its elements' errors in proportion.", "The states at the Fermi level are averaged over about 0.1 eV.", "A label such as Y1 counts that element's sites, in the structure's order.", "The formation energy is relative to hcp Y (ferromagnetic in r²SCAN, unlike the real metal; the moments lower that metal by about 40 meV per Y atom), fcc Cu and diamond Ge.", "Our list of phases has no other structure of this formula, so none was compared."], "values": {"formation_energy_eV_per_atom": -0.623, "energy_above_hull_meV_per_atom": 22, "cohesive_energy_eV_per_atom": 4.57, "band_gap_eV": 0.0, "states_at_fermi_level_per_eV_per_atom": 0.27, "unenhanced_sommerfeld_coefficient_mJ_per_K2_per_mol_of_atoms": 0.64, "density_g_per_cm3": 6.43, "volume_Å3_per_atom": 19.61, "magnetic_order": "none", "dimensions_of_bonding": 3, "is_polar": true, "nearest_neighbours_Å": {"Cu–Ge": 2.33, "Ge–Ge": 2.5, "Y–Ge": 3.0}, "neighbours": {"Y1": "10 Ge at 3.00 to 3.20 Å", "Y2": "10 Ge at 3.05 to 3.31 Å and 4 Cu at 3.10 Å", "Cu": "5 Ge (1 at 2.33, 2 at 2.42 and 2 at 2.45 Å) and 4 Y at 3.10 Å", "Ge1 and Ge4": "2 Cu at 2.42 to 2.45 Å (111 to 112° apart), 4 Ge at 2.84 Å and 4 Y at 3.04 to 3.30 Å", "Ge2": "1 Cu at 2.33 Å, 2 Ge at 2.50 Å and 6 Y (4 at 3.05 and 2 at 3.20 Å)", "Ge3": "2 Ge at 2.50 Å (106° apart) and 6 Y (4 at 3.00 and 2 at 3.31 Å)"}, "shortest_distances_of_other_pairs_Å": {"Y–Y": 3.98, "Cu–Cu": 3.98}, "lowest_mixture_of_other_formulas": [{"formula": "Y2CuGe6", "space_group": "Cmce", "share_of_atoms": 0.494, "formation_energy_eV_per_atom": -0.504, "structure_is_by_analogy": true}, {"formula": "Y3Cu2Ge4", "space_group": "C2/m", "share_of_atoms": 0.396, "formation_energy_eV_per_atom": -0.77, "structure_is_from": "Alexandria"}, {"formula": "Y2Ge3", "space_group": "Fmmm", "share_of_atoms": 0.11, "formation_energy_eV_per_atom": -0.826, "structure_is_from": "our own calculations"}], "energy_above_that_mixture_meV_per_atom": 22}, "structure": {"cell": {"a": 3.977, "b": 4.067, "c": 16.971}, "sites": [["Y", "2a", 0, 0, 0], ["Y", "2b", 0.5, 0, 0.2111], ["Cu", "2a", 0, 0, 0.7835], ["Ge", "2a", 0, 0, 0.3644], ["Ge", "2a", 0, 0, 0.6459], ["Ge", "2b", 0.5, 0, 0.557], ["Ge", "2b", 0.5, 0, 0.8644]], "relaxed_in": "r²SCAN", "before_relaxation": {"source": "a calculated one, made by putting other elements into a structure from the Materials Project or the Crystallography Open Database and relaxing it with the learned potential PET-OMat", "space_group": "Amm2", "cell": {"a": 4.02, "b": 4.107, "c": 16.829}, "sites": [["Y", "2a", 0, 0, 0], ["Y", "2b", 0.5, 0, 0.2076], ["Cu", "2a", 0, 0, 0.7825], ["Ge", "2a", 0, 0, 0.3648], ["Ge", "2a", 0, 0, 0.6423], ["Ge", "2b", 0.5, 0, 0.5496], ["Ge", "2b", 0.5, 0, 0.8644]]}}, "notes_on_the_results": {"notes": ["No lower state came from starting with parallel spins."]}, "run_times": {"relaxation_and_ground_state": ["The learned potential PET-MAD, first guess at the structure, which DFT may not use (7 atoms): 13 s on 4 vCPUs (AMD EPYC).", "r²SCAN single point, 5 runs (7 atoms): from 12 s (280 k-points, light settings) to 26 s (630 k-points) on 4 vCPUs (AMD EPYC), summing to 93 s.", "r²SCAN relaxation (7 atoms, 270 k-points, 5 steps): 11 s on 16 vCPUs (AMD EPYC).", "r²SCAN single point with band energies (7 atoms, 320 k-points, bands at 274 k-points): 14 s on 16 vCPUs (AMD EPYC).", "Together these used 14 vCPU-minutes."]}}